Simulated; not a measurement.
{"material": "amorphous Ge₃₂Se₆₈", "nominal_atomic_percent": {"Ge": 32.0, "Se": 68.0}, "how_its_cells_were_made": "A learned potential (a NEP) cooled 6 melts of about 100 atoms (starting temperature 1200 K) at 0.7 K/ps, under 0.3 GPa, and another, PET-MAD, annealed them. VASP, in r²SCAN+rVV10 without spin, then relaxed each glass's atoms and volume at 0 K. The melts were cooled under a load, which was chosen to bring six trial glasses near their measured densities. So fast a quench leaves more disorder than a real glass has, and the composition may really crystallise or unmix.", "cells": 6, "density": {"method": "The volume that VASP's r²SCAN+rVV10 gave after the learned potential's quench.", "known_error": "It was about 4% under the measured density in 32 chalcogenide glasses and films.", "g_per_cm3": 4.14}, "thermal_conductivity": {"method": "Calculated by the harmonic theory of Allen and Feldman, in r²SCAN+rVV10 without spin, by our plane-wave PAW DFT code. That relaxed each cell's atoms again at its volume, to 0.003 eV/Å, and found its force constants by perturbation theory, at 300 eV and Γ. They were interpolated to 4×4×4 wavevectors, with the long-ranged forces of the Born charges. Those forces are left out in cell 3, where the filled and empty levels at that k-point, which may be a defect's, lie within 0.5 eV, and the levels there are smeared by 0.05 eV. A mode's diffusivity sums its couplings to the others by the heat flux, and we gave that sum's delta function a Gaussian's standard deviation of 0.41 to 0.43 meV, which is four spacings of the lower half of the modes. The modes have Bose–Einstein statistics, and the structure is frozen at every temperature. Anharmonicity, the long free paths of sound waves, any electrons' heat and a film's interfaces are left out.", "known_error": "It usually reads low, and it failed its check on changes. For about 35 chalcogenide glasses and films at room temperature, it gave a median of about 0.75 of the measured value, and 0.6 to 1.15 for eight in ten. Most bulk selenides read about 0.7, as did Ge₂Sb₂Te₅, the best-measured film, while one laboratory's films and two Te-rich glasses mostly read high. It followed the changes among bulk Ge–Ga–Se glasses, but among like tellurides it did worse than assuming none. Other temperatures are unchecked, and many such glasses soften or crystallise below 600 K.", "numerical_tests": "In tests on about ten chalcogenide cells, another k-point moved the value at 300 K by up to 4%, and the recommended 500 eV by about 1% at most. Leaving out the Born charges' forces lowered it by 2 to 6%. VASP's force constants, with our own sum, gave 7% more in one cell. Twice the atoms moved GeSe₂'s by −1 ± 3%.", "at_300_k_w_per_m_k": 0.152, "its_standard_error_over_the_cells": 0.004, "by_cell_at_300_k_w_per_m_k": {"1": 0.15, "2": 0.168, "3": 0.148, "4": 0.142, "5": 0.155, "6": 0.147}, "thermal_diffusivity_at_300_k_mm2_per_s": 0.12, "by_temperature_w_per_m_k": {"100 K": 0.131, "150 K": 0.142, "200 K": 0.147, "250 K": 0.15, "300 K": 0.152, "400 K": 0.153, "500 K": 0.154, "600 K": 0.154}}, "minimum_thermal_conductivity": {"method": "Cahill and Pohl's formula, for comparison, with the speeds of sound from Voigt's averages of VASP's r²SCAN+rVV10 elastic constants. For those a learned potential proposed how the ions follow a strain.", "known_error": "It reads high. For about 35 chalcogenides, the value at 300 K was a median 1.3 times the measured one, and 1.1 to 2.1 for eight in ten. Such cells' Young's moduli average about 14% under the measured ones, so the speeds are probably a little low.", "longitudinal_and_transverse_speeds_km_per_s": [2.18, 1.22], "at_300_k_w_per_m_k": 0.26, "at_high_temperature_w_per_m_k": 0.26}, "thermodynamics": {"method": "Our harmonic sums over the same r²SCAN+rVV10 modes of our DFT code, at constant volume.", "known_error": "They weren't checked against measurements. They leave out anharmonicity, expansion, the glass transition and the configurational entropy.", "heat_capacity_j_per_g_k": {"100 K": 0.215, "150 K": 0.261, "200 K": 0.284, "250 K": 0.297, "300 K": 0.305, "400 K": 0.313, "500 K": 0.317, "600 K": 0.319}, "vibrational_entropy_at_300_k_j_per_k_and_mole_of_atoms": 39.5, "zero_point_energy_mev_per_atom": 28.9}, "vibrations": {"method": "Our sums over the same harmonic r²SCAN+rVV10 modes and Allen–Feldman diffusivities of our DFT code, with the cells pooled. A participation ratio is 1 where all atoms share a mode's energy equally.", "known_error": "They weren't checked against measurements. In four cells of various glasses, VASP's wavenumbers agreed within about 5 cm⁻¹ (root mean square). So small a cell describes the lowest band poorly, and overstates a localised mode's participation ratio.", "columns": ["per cent of the modes", "their mean diffusivity in mm²/s", "per cent of the conductivity at 300 K", "their mean participation ratio at Γ", "per cent of the infrared intensity at Γ, by the Born charges of cells 1, 2, 4, 5 and 6"], "by_wavenumber_per_cm": {"0 to 20": [2.4, 0.468, 10.1, 0.42, 0.1], "20 to 40": [7.6, 0.299, 20.1, 0.45, 0.4], "40 to 60": [9.3, 0.215, 17.7, 0.43, 0.6], "60 to 80": [10.6, 0.173, 16.1, 0.46, 1.2], "80 to 100": [10.6, 0.135, 12.4, 0.45, 2.4], "100 to 120": [7.8, 0.098, 6.7, 0.42, 2.2], "120 to 140": [5.3, 0.068, 3.1, 0.32, 1.0], "140 to 160": [2.5, 0.034, 0.7, 0.19, 0.8], "160 to 180": [1.3, 0.009, 0.1, 0.08, 1.8], "180 to 200": [5.6, 0.024, 1.1, 0.17, 4.2], "200 to 220": [5.4, 0.017, 0.8, 0.12, 4.0], "220 to 240": [3.3, 0.012, 0.3, 0.08, 9.6], "240 to 260": [6.1, 0.051, 2.4, 0.2, 32.7], "260 to 280": [6.5, 0.068, 3.5, 0.23, 18.4], "280 to 300": [7.2, 0.047, 2.5, 0.22, 8.9], "300 to 320": [7.0, 0.041, 2.2, 0.2, 10.2], "320 to 340": [1.5, 0.014, 0.2, 0.09, 1.5]}}, "dielectric_response": {"method": "Perturbation theory in r²SCAN+rVV10 by our DFT code, on one shifted k-point, with the ions' part from the harmonic modes at Γ. One soft mode can dominate that part in a cell, so these are medians over cells 1, 2, 4, 5 and 6.", "known_error": "These weren't checked against measurements, and defect levels in a quenched cell's gap can inflate them. In 99 chalcogenide cells the electronic constant was a median 6% above that of a method in VASP, and the static one 9%.", "electronic_dielectric_constant": 6.19, "static_dielectric_constant": 8.85, "mean_born_charges_e": {"Ge": 2.33, "Se": -1.1}}, "run_times": ["r²SCAN+rVV10 relaxation, perturbation theory with a field and Allen–Feldman sums in our DFT code, 5 runs (100 atoms): 931 to 1,339 s each on 16 vCPUs (AMD EPYC).", "r²SCAN+rVV10 relaxation, perturbation theory and Allen–Feldman sums in our DFT code (100 atoms): 1,017 s on 16 vCPUs (AMD EPYC)."]}